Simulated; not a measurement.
{"formula": "Bi4In2S9", "space_group": "P-3c1", "property": "point defect", "of": {"defect": "S on In's site"}, "method": {"name": "DD-RSH-CAM supercell at one k-point, with the atoms held where r²SCAN+rVV10 left them after a search in PBEsol, and corrected for its size", "program": "VASP 6.6.1, with our DFT code for the band gap and the permittivities, and pydefect 0.10.1 for the correction"}, "notes": ["Charges from +3 to −1 were calculated, in a supercell of 90 atoms whose images lie 11.9 Å apart. There, at one mean-value k-point, away from Γ, VASP relaxed 19 defect structures with PBEsol, and then, with r²SCAN+rVV10, the best at each charge that the defect held. A relaxation stops, often at its first step in the second functional, once it is predicted to gain under 4 meV more in the first or 8 meV in the second, and that gain is counted. One that runs out of steps may have up to 50 meV left. The size correction (after Kumagai and Oba) uses a static permittivity of 36 to 42 by axis.", "VASP then ran DD-RSH-CAM on four of the defect's structures and on the perfect cell, with the atoms held. Those are the states that were stable in r²SCAN or might become so, and the hybrid hasn't tested any other charge. The valence-band top is the perfect cell's highest level, moved by r²SCAN's step from its k-point to the true top, and the gap of 1.2 eV is DD-RSH-CAM's by our DFT code. These values leave out spin–orbit coupling, which narrows the ground state's gap by 0.34 eV. DD-RSH-CAM's share of exact exchange falls from 100% at short range to 10% at long range, which is the inverse of the crystal's electronic permittivity, and is half way between at 0.4 Å.", "Only the nearest neighbours are listed, so longer bonds may be left out.", "The remaining notes are on the crystal's structure and ground state.", "The ground state's band edges weren't searched for again with spin–orbit coupling, so its gap with that may be too wide. The ground state's two gaps alone don't show whether spin–orbit coupling has inverted the bands.", "Without spin–orbit coupling, the gap in r²SCAN+rVV10 of a compound of Pb, Bi or Po can be far wider than the real one, as it is in PbTe and Bi₂Te₃.", "With spin–orbit coupling a gap in r²SCAN+rVV10 is usually too narrow, unless the bands are inverted, so it needn't be nearer the real one than the gap without."], "caution": "Some of these results are doubtful; see the notes after them.", "values": {"host_band_gap_eV": 1.24, "stable_charges": [1, -1], "transition_levels": [{"charges": "+1/-1", "above_valence_band_eV": 0.64, "below_conduction_band_eV": 0.6}]}, "structure": {"cell": {"a": 6.896, "c": 18.559}, "sites": [["Bi", "4d", "1/3", "2/3", 0.02], ["Bi", "4d", "1/3", "2/3", 0.3137], ["In", "4c", 0, 0, 0.1509], ["S", "6f", 0.2833, 0, 0.25], ["S", "12g", 0.0316, 0.348, 0.9142]], "relaxed_in": "r²SCAN+rVV10", "starting_structure": "a calculated one from the Alexandria database"}, "ground_state": {"method": "r²SCAN+rVV10", "program": "our DFT code", "energy_above_hull_meV_per_atom": 69, "magnetic_order": "none"}, "notes_on_the_results": {"notes": ["As the Fermi level rises through the gap, the defect's charge goes from +1 to −1. (+1/−1) lies 0.64 eV above the valence-band top and 0.60 eV below the conduction-band bottom. It takes more than one electron at once (negative U), and there the charge 0 lies 0.29 eV higher.", "Counting from the valence-band top, the study from r²SCAN+rVV10's energies, in HSE06's gap of 1.3 eV, has (+1/−1) at 0.45 eV. That puts (+1/−1) 0.81 eV below HSE06's conduction-band bottom.", "At a charge of +1, it has 3 S at 2.09 Å, where In had 6 S at 2.60 to 2.68 Å (of which 3 S are now 3.16 Å away), and lies 0.9 Å off the site. At a charge of −1, it has 2 S at 2.08 Å, where In had 6 S at 2.60 to 2.68 Å (of which 4 S are now 3.05 to 3.49 Å away), and lies 0.7 Å off the site, and one S atom has moved 1.5 Å away from the defect's site.", "At a charge of +1, DD-RSH-CAM leaves a force of 0.9 eV/Å, net of any in the perfect cell, on an atom, so that state might gain up to some tenths of an eV by relaxing."], "on_the_method": {"known_error": "This sort of defect wasn't checked systematically, but donors' levels deeper than 0.1 eV were 0.4 eV from measured ones on average, and anion vacancies' 0.2 eV."}}, "run_times": {"this_property": ["Our DFT code, r²SCAN DFPT permittivity and Born charges with their ground state (30 atoms, 36 k-points, further k-points of its own for the field's response): 2.1 min on 16 vCPUs (Intel Xeon).", "Our DFT code, RPA@r²SCAN dielectric matrix at one q-point with its ground state (30 atoms, 4 k-points, 3,188 empty bands, 100 eV screening cutoff): 3.2 min on 16 vCPUs (AMD EPYC).", "Our DFT code, DD-RSH-CAM single point (30 atoms, 36 k-points): 1.8 min on 32 vCPUs (AMD EPYC).", "Our DFT code, r²SCAN single point (30 atoms, 36 k-points): 43 s on 4 vCPUs (Intel Xeon Platinum 8259CL).", "Our DFT code, r²SCAN single point (30 atoms, 72 k-points): 13 s on 16 vCPUs (AMD EPYC).", "Our DFT code, r²SCAN single point with band energies, 2 runs (30 atoms, 36 k-points): 11 s (bands at 4 k-points) and 26 s (bands at 48 k-points) on 16 vCPUs (AMD EPYC).", "Our DFT code, HSE06 single point (30 atoms, 36 k-points): 3.1 min on 32 vCPUs (AMD EPYC).", "Our DFT code, r²SCAN single point with band energies (30 atoms, 36 k-points, bands at 4 k-points): 18 s on 4 vCPUs (AMD EPYC 9R45).", "Our DFT code, r²SCAN DFPT Γ-point phonons, permittivity and Born charges with their ground state (30 atoms, 36 k-points, further k-points of its own for the field's response): 11 s on one H100 GPU.", "pydefect, finite-size charge corrections, 28 runs: 2 to 6 s each on 4 vCPUs, summing to 81 s.", "Its runs, timed or not, include those on the perfect crystal, and the semilocal search for the defect's structures."]}}